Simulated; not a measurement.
{"formula": "LaPdBr", "space_group": "P-3m1", "property": "relaxed structure and formation energy", "method": {"name": "r²SCAN+rVV10", "program": "dft", "known_error": "On layered crystals in our tests, it missed measured formation enthalpies by 0.08 eV per atom and volumes by 1.9% on average. Its competing phases and elements may have used any of our builds. Put on one zero, their energies agreed within 0.13 meV per atom in nine of ten, but about one magnetic run in fifty ended in another state."}, "notes": ["A learned potential took the relaxation's first steps, and DFT finished it. No distortion of lower symmetry was looked for, except any that an order of spins or orbitals brings, so the crystal may be unstable against one.", "The hull is built from a list of measured and predicted phases of these elements, in the same method. Most of those were relaxed by a learned potential and then loosely by DFT, which in a few left the potential's cell as it was.", "In our tests the cohesive energies of 22 transition metals missed by 0.4 eV per atom on average, and a compound carries its elements' errors in proportion.", "Our list of phases has no other structure of this formula, so none was compared."], "caution": "Some of these results are doubtful; see the notes after them.", "values": {"formation_energy_eV_per_atom": -1.441, "energy_above_hull_meV_per_atom": 55, "cohesive_energy_eV_per_atom": 4.83, "band_gap_eV": 0.86, "gap_is_direct": false, "least_direct_gap_eV": 0.99, "density_g_per_cm3": 6.16, "volume_Å3_per_atom": 29.24, "magnetic_order": "none", "dimensions_of_bonding": 2, "is_polar": false, "nearest_neighbours_Å": {"Pd–Pd": 2.66, "La–Pd": 2.96, "La–Br": 3.12}, "neighbours": {"La": "6 Pd (3 at 2.96 and 3 at 3.49 Å), 3 Br at 3.12 Å and 1 La at 3.98 Å", "Pd": "3 Pd at 2.66 Å and 6 La (3 at 2.96 and 3 at 3.49 Å)", "Br": "3 La at 3.12 Å [BrLa₃ trigonal pyramid]"}, "lowest_mixture_of_other_formulas": [{"formula": "LaBr3", "space_group": "P6_3/m", "share_of_atoms": 0.444, "formation_energy_eV_per_atom": -2.301, "structure_is_from": "the Materials Project"}, {"formula": "La3Pd5", "space_group": "Fdd2", "share_of_atoms": 0.444, "formation_energy_eV_per_atom": -0.858, "structure_is_by_analogy": true}, {"formula": "LaPd", "space_group": "Cmcm", "share_of_atoms": 0.111, "formation_energy_eV_per_atom": -0.822, "structure_is_from": "the Materials Project"}], "energy_above_that_mixture_meV_per_atom": 55}, "structure": {"cell": {"a": 4.351, "c": 10.701}, "sites": [["La", "2c", 0, 0, 0.1861], ["Pd", "2d", "1/3", "2/3", 0.0405], ["Br", "2d", "1/3", "2/3", 0.6403]], "relaxed_in": "r²SCAN+rVV10", "before_relaxation": {"source": "a calculated one from the Alexandria database", "space_group": "P-3m1", "cell": {"a": 4.416, "c": 11.207}, "sites": [["La", "2c", 0, 0, 0.1769], ["Pd", "2d", "1/3", "2/3", 0.0381], ["Br", "2d", "1/3", "2/3", 0.6587]]}}, "notes_on_the_results": {"notes": ["Through its 3 Br, La shares corners with 6 La (La–Br–La 88°). That count leaves out Pd.", "The strongest bonds, judged by their lengths, form layers, and the shortest contact between those is Br–Br at 3.91 Å.", "The formation energy is relative to double hcp La, fcc Pd (ferromagnetic in r²SCAN+rVV10, unlike the real metal; the moments lower that metal by about 10 meV per Pd atom) and solid Br₂.", "No moments survive from a start with parallel spins.", "The band gap is indirect, from a point near k = (0.24, 0, 0.34) to L. The least direct gap lies at a point near k = (0, 0.31, 0.43). Here k is in the reciprocal axes of the conventional cell.", "In our tests on compounds of Rh, Ir, Pd, Pt or Au with oxygen or a halogen, so narrow a gap in r²SCAN+rVV10 was typically 45 to 65% narrower than HSE06's, which may itself be too wide."]}, "run_times": {"relaxation_and_ground_state": ["The learned potential PET-MAD, first guess at the structure, which DFT may not use (6 atoms): 12 s on 4 vCPUs (Intel Xeon).", "r²SCAN+rVV10 single point, 2 runs (6 atoms): 4 s (75 k-points, spin-polarised) and 12 s (288 k-points) on 4 vCPUs.", "r²SCAN+rVV10 relaxation (6 atoms, 144 k-points, 7 steps): 21 s on 4 vCPUs (Intel Xeon).", "r²SCAN+rVV10 relaxation (6 atoms, 243 k-points, 3 steps): 6 s on 16 vCPUs (Intel Xeon).", "r²SCAN+rVV10 single point with band energies, 3 runs (6 atoms, 144 k-points): from 6 s (bands at 35 k-points) to 9 s (bands at 71 k-points) on 4 vCPUs (AMD EPYC), summing to 21 s.", "Together these used 6.3 vCPU-minutes."]}}